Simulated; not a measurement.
{"formula": "YAg2Si2", "space_group": "I4/mmm", "property": "relaxed structure and formation energy", "method": {"name": "r²SCAN", "program": "dft", "known_error": "On alloys and other crystals with few anions or none in our tests, it missed measured formation enthalpies by 0.05 eV per atom and volumes by 1.5% on average."}, "notes": ["A learned potential took the relaxation's first steps, and DFT finished it. No distortion of lower symmetry was looked for, except any that an order of spins or orbitals brings, so the crystal may be unstable against one.", "The hull is built from a list of measured and predicted phases of these elements, in the same method. Most of those were relaxed by a learned potential and then loosely by DFT, which in a few left the potential's cell as it was.", "In our tests the cohesive energies of 22 transition metals missed by 0.4 eV per atom on average, and a compound carries its elements' errors in proportion.", "The states at the Fermi level are averaged over about 0.1 eV.", "The formation energy is relative to hcp Y (ferromagnetic in r²SCAN, unlike the real metal; the moments lower it by about 40 meV per atom), fcc Ag and diamond Si.", "Our list of phases has no other structure of this formula, so none was compared."], "structure": {"cell": {"a": 4.131, "c": 10.765}, "sites": [["Y", "2a", 0, 0, 0], ["Ag", "4d", 0, 0.5, 0.25], ["Si", "4e", 0, 0, 0.394]], "relaxed_in": "r²SCAN", "before_relaxation": {"source": "a calculated one from the Materials Cloud three-dimensional crystals database, as copied in the data set Massive Atomic Diversity", "space_group": "I4/mmm", "cell": {"a": 4.098, "c": 10.628}, "sites": [["Y", "2a", 0, 0, 0], ["Ag", "4d", 0, 0.5, 0.25], ["Si", "4e", 0, 0, 0.3927]]}}, "values": {"formation_energy_eV_per_atom": -0.419, "energy_above_hull_meV_per_atom": 0, "cohesive_energy_eV_per_atom": 4.26, "band_gap_eV": 0.0, "states_at_fermi_level_per_eV_per_atom": 0.19, "unenhanced_sommerfeld_coefficient_mJ_per_K2_per_mol_of_atoms": 0.45, "density_g_per_cm3": 6.52, "volume_Å3_per_atom": 18.37, "magnetic_order": "none", "dimensions_of_bonding": 3, "is_polar": false, "nearest_neighbours_Å": {"Si–Si": 2.28, "Ag–Si": 2.58, "Y–Si": 3.14}, "neighbours": {"Y": "8 Si at 3.14 Å and 8 Ag at 3.39 Å", "Ag": "4 Si at 2.58 Å, 4 Ag at 2.92 Å and 4 Y at 3.39 Å", "Si": "1 Si at 2.28 Å, 4 Ag at 2.58 Å and 4 Y at 3.14 Å"}, "lowest_mixture_of_other_formulas": [{"formula": "Y2Ag2Si3", "space_group": "Cmcm", "share_of_atoms": 0.7, "formation_energy_eV_per_atom": -0.571, "structure_is_by_analogy": true}, {"formula": "Ag", "share_of_atoms": 0.2}, {"formula": "Si", "share_of_atoms": 0.1}], "energy_above_that_mixture_meV_per_atom": -19}, "notes_on_the_results": {"notes": ["The relaxed crystal is itself among the listed phases, one built by analogy with a form of TbAg₂Si₂.", "No lower state came from starting with parallel spins."]}, "run_times": {"relaxation_and_ground_state": ["r²SCAN single point, 5 runs (5 atoms): from 3 s (400 k-points, light settings) to 30 s (400 k-points, spin-polarised, light settings) on 4 vCPUs, summing to 56 s.", "r²SCAN relaxation (5 atoms, 400 k-points, 4 steps): 13 s on 4 vCPUs (Intel Xeon 6975P-C).", "r²SCAN single point with band energies (5 atoms, 512 k-points, bands at 210 k-points): 11 s on 4 vCPUs (AMD EPYC).", "Together these used 5.3 vCPU-minutes."]}}